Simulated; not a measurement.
{"formula": "NpCl6", "space_group": "R-3", "property": "orbital make-up of the electronic states", "method": {"name": "r²SCAN+rVV10, with Löwdin's projections of the states", "program": "our DFT code", "known_error": "In our tests on 61 crystals, our DFT code and VASP agreed within 0.05 eV on a centre and 1 point on a share nine times in ten, but another choice of orbitals often changes a share by 10 to 60% of itself, and typically moves a centre by 0.1 eV, or by 0.3 for an early metal's d and 0.7 for a metal's p."}, "notes": ["Our DFT code projects the states on free atoms' orbitals, made orthogonal by Löwdin's method, and our own script averages over energy, so counts and shares are approximate.", "A shell's centre is the mean energy of the middle 80% of its filled states, over all its element's atoms, and its marks are the means around their 10% and 90% points. Its count includes its share of the bonds, so a formally empty shell has one too.", "Energies are from the valence-band top, and states are counted down to −12 eV, or −17 for Np 6d and Cl 3p. A shell may have gaps between its marks, so its centre is a mean and needn't be a level. Weight in a distant band can pull a mark far out, and the centre too.", "In reality the 5f states of Np are much changed by spin–orbit coupling and by correlation, which are left out, so their figures are only a rough guide.", "The shares of the highest filled and the lowest empty state are means over any states that are degenerate with them. Those within 0.3 eV can differ, since a flatter band nearby can outweigh that state.", "The rest of the states lies in shells that aren't named, such as most elements' outer s, or in no orbital, as between the atoms. Most metals' empty p shells aren't projected on, so their neighbours' counts and shares take in part of that weight.", "The d shell of Np is wide enough to take in part of the neighbours' states, so its weight in the filled states can be too high.", "The remaining notes are on the crystal's structure and ground state.", "A partly filled 5f shell has several states in r²SCAN, and a calculation can end in one that is up to 0.1 eV per atom above the lowest, with another gap and another ranking of the magnetic orders.", "The ground state's moments on neptunium are the spins alone, without the orbital moments that spin–orbit coupling brings. The real moments on neptunium, and their order, may be quite different, or they may vanish.", "r²SCAN puts the filled 5f levels of neptunium too high and the empty ones too low, so the real gap may be much wider than r²SCAN's, as it was by 1.5 to 2 eV in our tests of three dioxides.", "With spin–orbit coupling a gap in r²SCAN+rVV10 is usually too narrow, so it needn't be nearer the real one than the gap without.", "r²SCAN+rVV10 can choose the wrong magnetic order, or give one to a crystal that really has none."], "values": {"filled_shells": {"Np 6d": {"electrons_per_atom": 2.6, "centre_eV": null, "lower_mark_eV": null, "upper_mark_eV": -1.6}, "Np 5f": {"electrons_per_atom": 3.8, "centre_eV": -0.93, "lower_mark_eV": -1.7, "upper_mark_eV": -0.2}, "Cl 3p": {"electrons_per_atom": 5.1, "centre_eV": -1.33, "lower_mark_eV": -2.7, "upper_mark_eV": -0.2}}, "shares_within_0.3_eV_of_the_valence_band_top_percent": {"Cl 3p": 82, "Np 5f": 18}, "shares_within_0.3_eV_of_the_conduction_band_bottom_percent": {"Np 5f": 75, "Cl 3p": 23, "the rest": 1}, "shares_of_the_highest_filled_state_percent": {"Cl 3p": 99}, "shares_of_the_lowest_empty_state_percent": {"Np 5f": 89, "Cl 3p": 10, "the rest": 1}}, "structure": {"cell": {"a": 6.28, "c": 17.398}, "sites": [["Np", "3a", 0, 0, 0], ["Cl", "18f", 0.0184, 0.3476, 0.585]], "relaxed_in": "r²SCAN+rVV10", "starting_structure": "a calculated one, made by putting other elements into a structure from the Materials Project or the Crystallography Open Database and relaxing it with the learned potential PET-OMat"}, "ground_state": {"method": "r²SCAN+rVV10", "program": "our DFT code", "energy_above_hull_meV_per_atom": 0, "magnetic_order": "antiferromagnetic"}, "notes_on_the_results": {"notes": ["Part of Np 6d lies far down, among the s bands, which pull its lower mark down to −13.8 eV, and can pull its centre too, which comes out at −4.82 eV, so neither is given as a value."]}, "run_times": {"this_property": ["Our DFT code, r²SCAN+rVV10 single point with density of states (14 atoms, 5×5×5 k-mesh, 11×11×11 k-mesh for the density of states, spin-polarised): 80 s on 16 vCPUs (Intel Xeon)."]}}